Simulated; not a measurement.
{"formula": "AgCdScCl6", "space_group": "P-31c", "property": "electric field gradients and quadrupole couplings", "method": {"name": "r²SCAN+rVV10", "program": "dft", "known_error": "In our tests on 74 crystals, 83 quadrupole couplings of various elements lay typically 10% from the measured ones, and within 25% four times in five, though small ones can be far off."}, "notes": ["The gradients are for atoms at rest. Vzz is the tensor's principal value of largest size. A coupling is the size of eQVzz/h, for the isotope's tabulated quadrupole moment Q (Stone, IAEA, INDC(NDS)-0833, 2021).", "The remaining notes are on the crystal's structure and ground state.", "r²SCAN+rVV10 puts Cu's and Ag's filled d levels too high, so such a compound's gap is typically 1 to 2 eV too narrow, and can close."], "values": {"sites": {"Ag": {"Vzz_1e21_V_per_m2": -0.27, "asymmetry": 0.0}, "Cd": {"Vzz_1e21_V_per_m2": 1.28, "asymmetry": 0.0}, "Sc": {"Vzz_1e21_V_per_m2": 0.014, "asymmetry": 0.0, "isotope": "45Sc", "quadrupole_coupling_size_MHz": 0.076, "highest_NQR_line_MHz": 0.016}, "Cl": {"Vzz_1e21_V_per_m2": -8.25, "asymmetry": 0.34, "Vzz_axis": "at 82° to its shortest bond (to Sc)", "isotope": "35Cl", "quadrupole_coupling_size_MHz": 16.3, "highest_NQR_line_MHz": 8.3}}}, "structure": {"cell": {"a": 6.504, "c": 11.801}, "sites": [["Ag", "2b", 0, 0, 0], ["Cd", "2c", "1/3", "2/3", 0.25], ["Sc", "2d", "2/3", "1/3", 0.25], ["Cl", "12i", 0.0153, 0.3584, 0.628]], "relaxed_in": "r²SCAN+rVV10", "starting_structure": "a calculated one from the Alexandria database"}, "ground_state": {"method": "r²SCAN+rVV10", "program": "dft", "energy_above_hull_meV_per_atom": 12, "magnetic_order": "none"}, "notes_on_the_results": {"notes": ["By Löwdin's projections, Cl's p orbital along the axis of Vzz holds 1.93 electrons, and the two across it 1.82 each on average. These counts move charge from anions to cations, so they compare only between sites with like neighbours, and to about 0.03 electron. In our tests an imbalance of under 0.2 electron followed the gradient poorly."]}, "run_times": {"this_property": ["r²SCAN+rVV10 single point with electric field gradients (18 atoms, 144 k-points): 11 s on 16 vCPUs (Intel Xeon).", "r²SCAN+rVV10 single point (18 atoms, 144 k-points): 16 s on 16 vCPUs (Intel Xeon).", "Together these used 7.2 vCPU-minutes."]}}